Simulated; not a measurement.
{"material": "amorphous SiO₂/largely crystalline HfO₂ with an oxide layer of Nb, at 10.9×10¹⁴ cations/cm²", "family": "thinner and thicker dipole layers between amorphous silica and largely crystalline hafnia", "design": {"dopant": "Nb", "codopant": null, "share": 50, "cations": 12}, "added_cations_1e14_per_cm2": {"Nb": 10.88}, "method": "Learned potentials made this structure. NEP89 quenched the two films, and PET-MAD relaxed them, and then, with every mass set to 25 u, melted the middle of the stack at 5000 K, held it at 3200 K for 4.5 ps, cooled it to 1400 K in 9 ps and then to 100 K, and relaxed it. r²SCAN at 500 eV (PAW, Γ point, dipole correction) then relaxed it for up to 12 steps, towards 0.12 eV/Å. Atoms tagged 0 stayed where the potentials put them, and those tagged 2 moved as one body. The undoped stacks' and crystalline oxides' values were calculated beforehand in the DFT code, with the same PAW files. A threshold shift is the vacuum step of a blank, which is the same stack with a layer of HfO₂, less this stack's. The blank's layer has as many cations as this one. What HSE06 adds to the blank is taken from a blank with eight. No cell was tested for whether bonds still join the silica to the hafnia.", "check_against_measurements": "At this dose the method failed its check. With La, Al and Y, mean shifts from the blank were 0.37 V off, where predicting no shift gives 0.29, though the three came out in the measured order. From the stack with no layer, which wasn't the check's zero, they were 0.20 V off. The measured values were interpolated or scaled from other doses, and the other elements and quantities are unchecked at this one. No measured shift was compared for Nb.", "limits": "There is no silicon channel, gate metal or fixed charge, and the layer was put at the interface by hand. The potentials have no explicit long-range electrostatics. PET-MAD's energies favour large dipoles more than r²SCAN's do, so it probably exaggerates differences between layers. The slab's free faces can set its gap. The melt's height is fixed by an assumed volume for each oxide, which the added thickness mostly repeats.", "note": "This is one small glass. Its step scatters from glass to glass by 0.6 to 1.2 V, depending on the layer, so only the mean of many is a prediction. A state's shares are as the DFT code divides it among the atoms, and another division would give other shares.", "zero_of_the_shifts": "The blank only adds HfO₂ to HfO₂, which should shift nothing, yet its vacuum step lies 0.41 ± 0.05 V from that of the stack with no layer, for an unknown cause. So the zero of these shifts is unsure by about that much, and those from the blank were mostly more negative than the measured ones.", "threshold_shift_of_all_cells_V": {"mean": -0.447, "standard_error": 0.063, "cells": 127, "mean_from_the_stack_with_no_layer": -0.03}, "r2SCAN": {"vacuum_step_hafnia_less_silica_eV": -1.032, "slab_gap_eV": 2.793, "highest_filled_state_shares": {"O": 0.95, "Si": 0.0, "Hf": 0.05, "Nb": 0.0}, "lowest_empty_state_shares": {"O": 0.31, "Si": 0.01, "Hf": 0.01, "Nb": 0.67}, "threshold_shift_V": -0.951, "largest_force_left_eV_per_angstrom": 0.077, "dopants": {"Nb": {"effective_coordination_number": 4.58, "oxygen_bond_angstrom": 1.915, "share_of_its_oxygens_on_Si": 0.15, "share_of_its_oxygens_on_Hf": 0.44}}, "Si_O_Si_bridges": 45, "oxygens_on_one_Si": 6, "O_O_bonds": 0}, "structure_from_the_learned_potentials": {"cell_angstrom": [10.5, 10.5, 32.0], "elements": "O Si O O O O O O O O O O O Si Si Si O O Si Si O O O O Si Si O Si Si O Si O Si O O O O Si O Si Si O O O Si O O O O O Si O O O O O O O Si O Si O Si O O Si Si Si Si O O O Hf O O Hf Hf O O O O O O O O O O O O Hf O O O Hf O Hf O O O O O O Hf O Hf O O Hf Hf Hf O O Hf O O O Hf Hf O O O O Hf O Hf Hf O Hf O Hf O Hf O O Hf Hf O O O Hf O O O Hf O O O Nb Nb O O Nb O O O O O O Nb Nb Nb O O O Nb O Nb O Nb O O O O O O O O O Nb O O Nb Nb O O O", "tags": "011001110001000011001101111100011001001110000010100101100001111000110011111211222221112122211112112122211122112122221122112121221122211222111212111111111111111111111111111111111111111111", "positions_angstrom": [[9.02, 7.674, 6.37], [7.728, 7.931, 13.277], [3.334, 7.618, 10.773], [6.569, 7.898, 8.98], [5.704, 0.952, 8.021], [4.694, 8.786, 14.694], [7.153, 6.565, 12.644], [2.686, 1.726, 9.971], [7.184, 9.766, 6.432], [5.627, 4.313, 5.804], [6.888, 3.154, 7.688], [1.246, 3.064, 11.595], [9.786, 10.264, 6.329], [10.114, 6.482, 6.708], [3.222, 9.884, 6.65], [6.782, 3.162, 6.06], [10.347, 10.084, 12.048], [8.757, 4.736, 17.628], [4.653, 4.762, 7.069], [9.652, 3.538, 6.344], [5.579, 6.075, 10.639], [0.651, 7.684, 10.962], [3.261, 10.345, 8.202], [5.798, 2.762, 10.073], [5.774, 5.828, 12.224], [1.951, 6.967, 10.24], [2.138, 9.815, 10.464], [9.968, 8.537, 11.694], [9.175, 4.836, 8.966], [6.327, 1.685, 5.57], [5.993, 0.391, 6.497], [7.007, 10.195, 10.334], [3.27, 9.108, 11.397], [0.166, 2.249, 6.203], [3.303, 5.57, 6.645], [7.472, 0.084, 15.416], [5.41, 5.811, 8.035], [2.508, 6.942, 7.062], [4.68, 9.888, 11.405], [5.502, 2.809, 11.674], [7.699, 8.905, 9.635], [2.224, 7.022, 8.654], [3.272, 8.268, 6.569], [9.987, 6.098, 8.3], [8.67, 9.215, 6.86], [1.891, 0.118, 6.028], [8.646, 8.259, 10.764], [4.352, 3.371, 7.906], [6.167, 1.403, 12.236], [10.084, 5.055, 5.897], [0.534, 0.724, 6.732], [9.839, 4.464, 10.394], [1.067, 7.062, 6.35], [2.872, 8.765, 12.929], [6.0, 4.202, 12.378], [8.748, 9.251, 8.482], [8.274, 3.358, 5.488], [9.363, 3.619, 7.927], [5.638, 2.512, 8.494], [3.916, 2.859, 11.95], [6.203, 10.341, 11.737], [4.604, 6.574, 13.119], [0.635, 4.525, 11.36], [4.597, 10.316, 5.93], [0.81, 0.624, 8.361], [6.348, 6.304, 9.235], [2.549, 2.124, 11.543], [3.69, 7.727, 13.874], [2.168, 0.381, 9.251], [7.698, 5.417, 9.23], [9.334, 7.946, 13.094], [1.804, 5.426, 10.709], [0.186, 7.301, 21.228], [5.502, 7.925, 17.107], [0.4, 5.148, 20.806], [1.956, 0.704, 26.079], [2.0, 10.074, 22.271], [8.951, 0.855, 20.606], [3.706, 7.103, 26.511], [3.705, 9.91, 26.452], [7.204, 9.912, 26.459], [7.207, 1.853, 26.51], [3.706, 4.66, 26.457], [7.195, 8.73, 22.877], [7.027, 7.895, 19.361], [5.568, 2.903, 20.748], [8.946, 4.707, 24.503], [0.203, 0.775, 22.513], [8.955, 7.428, 24.695], [8.955, 0.706, 26.082], [5.454, 9.955, 24.498], [9.205, 6.452, 19.616], [3.691, 0.648, 22.088], [7.198, 7.296, 21.386], [8.848, 8.694, 20.904], [1.956, 5.954, 26.084], [4.951, 4.429, 18.575], [2.203, 8.613, 20.768], [8.945, 9.955, 24.497], [10.289, 6.136, 15.548], [7.204, 4.662, 26.465], [5.455, 4.706, 24.502], [5.457, 0.705, 26.083], [7.207, 3.521, 22.932], [5.511, 4.487, 22.28], [5.341, 6.501, 22.253], [3.706, 1.851, 26.509], [0.207, 3.291, 24.983], [0.153, 2.095, 20.926], [2.013, 4.479, 22.274], [1.954, 4.702, 24.501], [7.112, 0.778, 22.274], [3.708, 8.54, 24.98], [1.957, 2.176, 24.692], [5.456, 7.428, 24.698], [1.953, 9.951, 24.496], [3.708, 7.219, 21.282], [8.827, 4.561, 22.266], [0.204, 9.91, 26.449], [0.207, 7.103, 26.509], [5.285, 8.669, 20.969], [0.233, 8.719, 22.756], [0.206, 8.54, 24.979], [1.582, 8.152, 17.164], [7.206, 3.296, 24.986], [8.926, 10.139, 22.342], [7.207, 7.104, 26.512], [3.707, 3.291, 24.983], [0.178, 3.498, 22.75], [3.764, 3.265, 19.742], [0.208, 1.851, 26.508], [8.955, 5.957, 26.086], [5.458, 2.178, 24.697], [8.917, 3.331, 20.644], [5.328, 9.107, 18.907], [5.457, 5.956, 26.087], [8.956, 2.179, 24.695], [0.205, 4.661, 26.454], [2.069, 2.944, 20.859], [5.352, 10.146, 22.365], [3.741, 3.62, 22.938], [1.956, 7.425, 24.694], [3.653, 8.693, 22.893], [7.206, 8.545, 24.983], [4.292, 7.148, 19.208], [3.664, 5.006, 20.848], [1.951, 6.494, 22.138], [8.188, 0.862, 17.072], [8.861, 8.187, 18.815], [8.918, 10.007, 18.08], [6.206, 10.21, 17.4], [6.217, 9.114, 15.755], [3.495, 9.807, 18.609], [0.245, 2.92, 18.853], [9.627, 1.833, 16.57], [6.899, 9.297, 12.813], [1.829, 1.465, 15.348], [0.358, 9.861, 14.746], [10.202, 4.091, 14.456], [4.81, 6.02, 17.704], [8.201, 5.797, 16.252], [8.407, 4.517, 14.798], [2.548, 7.013, 14.752], [6.375, 5.616, 16.522], [1.677, 9.654, 18.888], [7.452, 1.966, 18.488], [1.495, 6.599, 16.324], [2.837, 2.608, 18.02], [7.173, 1.722, 20.372], [5.993, 0.338, 20.003], [10.129, 2.318, 13.844], [1.335, 0.412, 20.313], [0.213, 4.998, 12.869], [2.28, 0.932, 12.6], [0.923, 5.588, 18.037], [9.066, 6.547, 22.256], [0.913, 3.854, 15.866], [7.156, 5.291, 21.19], [10.181, 4.707, 19.022], [1.034, 0.389, 17.708], [0.268, 8.322, 19.332], [0.617, 0.594, 13.595], [1.342, 2.15, 16.919], [7.388, 7.791, 14.895], [3.27, 5.735, 16.821], [8.619, 7.48, 17.12]]}, "structure_after_r2SCAN": {"cell_angstrom": [10.5, 10.5, 32.0], "elements": "O Si O O O O O O O O O O O Si Si Si O O Si Si O O O O Si Si O Si Si O Si O Si O O O O Si O Si Si O O O Si O O O O O Si O O O O O O O Si O Si O Si O O Si Si Si Si O O O Hf O O Hf Hf O O O O O O O O O O O O Hf O O O Hf O Hf O O O O O O Hf O Hf O O Hf Hf Hf O O Hf O O O Hf Hf O O O O Hf O Hf Hf O Hf O Hf O Hf O O Hf Hf O O O Hf O O O Hf O O O Nb Nb O O Nb O O O O O O Nb Nb Nb O O O Nb O Nb O Nb O O O O O O O O O Nb O O Nb Nb O O O", "tags": "011001110001000011001101111100011001001110000010100101100001111000110011111211222221112122211112112122211122112122221122112121221122211222111212111111111111111111111111111111111111111111", "positions_angstrom": [[9.02, 7.674, 6.37], [7.68, 7.842, 13.28], [3.313, 7.565, 10.777], [6.569, 7.898, 8.98], [5.704, 0.952, 8.021], [4.564, 8.608, 14.691], [7.098, 6.488, 12.636], [2.733, 1.689, 9.982], [7.184, 9.766, 6.432], [5.627, 4.313, 5.804], [6.888, 3.154, 7.688], [1.232, 2.97, 11.558], [9.786, 10.264, 6.329], [10.114, 6.482, 6.708], [3.222, 9.884, 6.65], [6.782, 3.162, 6.06], [10.346, 9.963, 12.029], [8.687, 4.342, 17.553], [4.653, 4.762, 7.069], [9.652, 3.538, 6.344], [5.558, 6.042, 10.62], [0.631, 7.584, 10.96], [3.261, 10.345, 8.202], [5.773, 2.726, 10.079], [5.725, 5.76, 12.199], [1.942, 6.899, 10.236], [2.122, 9.769, 10.427], [9.941, 8.428, 11.689], [9.175, 4.836, 8.966], [6.327, 1.685, 5.57], [5.993, 0.391, 6.497], [7.006, 10.157, 10.356], [3.225, 9.06, 11.392], [0.166, 2.249, 6.203], [3.303, 5.57, 6.645], [7.312, -0.112, 15.427], [5.41, 5.811, 8.035], [2.508, 6.942, 7.062], [4.655, 9.805, 11.432], [5.474, 2.745, 11.679], [7.704, 8.886, 9.635], [2.224, 7.022, 8.654], [3.272, 8.268, 6.569], [9.987, 6.098, 8.3], [8.67, 9.215, 6.86], [1.891, 0.118, 6.028], [8.632, 8.181, 10.739], [4.352, 3.371, 7.906], [6.132, 1.337, 12.236], [10.084, 5.055, 5.897], [0.534, 0.724, 6.732], [9.838, 4.431, 10.384], [1.067, 7.062, 6.35], [2.781, 8.672, 12.91], [5.966, 4.144, 12.365], [8.748, 9.251, 8.482], [8.274, 3.358, 5.488], [9.363, 3.619, 7.927], [5.638, 2.512, 8.494], [3.894, 2.8, 11.991], [6.176, 10.272, 11.746], [4.521, 6.46, 13.081], [0.64, 4.442, 11.343], [4.597, 10.316, 5.93], [0.81, 0.624, 8.361], [6.348, 6.304, 9.235], [2.545, 2.045, 11.56], [3.573, 7.585, 13.833], [2.168, 0.381, 9.251], [7.698, 5.417, 9.23], [9.283, 7.839, 13.079], [1.81, 5.35, 10.694], [0.092, 6.878, 21.184], [5.392, 7.608, 17.039], [0.349, 4.749, 20.736], [1.841, 0.251, 26.036], [1.898, 9.646, 22.237], [8.845, 0.443, 20.602], [3.59, 6.65, 26.468], [3.59, 9.457, 26.408], [7.089, 9.459, 26.416], [7.092, 1.4, 26.466], [3.59, 4.208, 26.414], [7.086, 8.281, 22.835], [6.931, 7.466, 19.292], [5.44, 2.505, 20.708], [8.83, 4.254, 24.46], [0.108, 0.356, 22.488], [8.839, 6.975, 24.652], [8.84, 0.253, 26.038], [5.339, 9.502, 24.455], [9.116, 6.046, 19.569], [3.585, 0.207, 22.072], [7.084, 6.877, 21.329], [8.716, 8.285, 20.854], [1.841, 5.502, 26.04], [4.812, 4.08, 18.498], [2.114, 8.199, 20.713], [8.829, 9.503, 24.454], [10.225, 5.82, 15.488], [7.088, 4.21, 26.422], [5.339, 4.254, 24.459], [5.342, 0.252, 26.04], [7.091, 3.069, 22.869], [5.398, 4.068, 22.256], [5.228, 6.073, 22.206], [3.59, 1.398, 26.466], [0.091, 2.838, 24.94], [0.061, 1.686, 20.894], [1.903, 4.065, 22.24], [1.838, 4.25, 24.458], [7.01, 0.343, 22.274], [3.592, 8.088, 24.937], [1.841, 1.723, 24.649], [5.34, 6.975, 24.655], [1.838, 9.498, 24.453], [3.601, 6.798, 21.231], [8.711, 4.141, 22.234], [0.088, 9.457, 26.406], [0.091, 6.65, 26.466], [5.204, 8.236, 20.928], [0.116, 8.295, 22.704], [0.091, 8.087, 24.936], [1.489, 7.816, 17.166], [7.09, 2.843, 24.943], [8.837, 9.707, 22.315], [7.092, 6.651, 26.469], [3.591, 2.839, 24.94], [0.072, 3.08, 22.697], [3.666, 2.9, 19.705], [0.092, 1.398, 26.465], [8.839, 5.504, 26.043], [5.343, 1.725, 24.654], [8.845, 2.926, 20.614], [5.244, 8.723, 18.886], [5.341, 5.503, 26.044], [8.84, 1.727, 24.652], [0.089, 4.208, 26.411], [1.972, 2.532, 20.817], [5.248, 9.699, 22.34], [3.629, 3.199, 22.886], [1.84, 6.972, 24.651], [3.552, 8.252, 22.844], [7.09, 8.092, 24.94], [4.196, 6.747, 19.146], [3.547, 4.614, 20.8], [1.851, 6.083, 22.114], [8.096, 0.542, 17.086], [8.768, 7.819, 18.784], [8.835, 9.621, 18.016], [6.134, 9.877, 17.438], [6.091, 8.878, 15.754], [3.412, 9.424, 18.626], [0.17, 2.556, 18.803], [9.562, 1.463, 16.577], [6.866, 9.213, 12.813], [1.76, 1.182, 15.304], [0.335, 9.592, 14.678], [10.169, 3.843, 14.387], [4.706, 5.671, 17.622], [8.134, 5.435, 16.212], [8.354, 4.213, 14.725], [2.432, 6.833, 14.682], [6.31, 5.309, 16.496], [1.584, 9.266, 18.845], [7.375, 1.591, 18.534], [1.424, 6.298, 16.252], [2.742, 2.262, 17.968], [7.074, 1.318, 20.413], [5.91, -0.07, 20.017], [10.1, 2.078, 13.778], [1.214, -0.006, 20.282], [0.209, 4.854, 12.865], [2.288, 0.82, 12.57], [0.847, 5.247, 17.968], [8.98, 6.121, 22.195], [0.817, 3.538, 15.826], [7.052, 4.871, 21.163], [10.122, 4.356, 18.96], [1.006, 0.037, 17.657], [0.154, 7.95, 19.319], [0.641, 0.385, 13.608], [1.245, 1.821, 16.902], [7.325, 7.651, 14.889], [3.177, 5.412, 16.693], [8.595, 7.091, 17.086]]}, "run_times": ["melt and quench of 2 cells with the learned potential PET-MAD, 64 runs (186 atoms): 3,165 to 6,610 s each on 4 vCPUs (AMD EPYC, Intel Xeon).", "r²SCAN relaxation, 128 runs (186 atoms): 113 to 1,153 s each on 16 vCPUs (AMD EPYC, Intel Xeon).", "HSE06 single point, 4 runs (186 atoms): 591 to 1,228 s each on 16 vCPUs (AMD EPYC, Intel Xeon)."]}